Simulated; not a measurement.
{"series": "Responses to fields and strains: Hf0.5Zr0.5O2, in a cell of 32 formula units, as a film at +3% strain", "what_changes": "the film's plane", "about": "These values are gathered from the members' own records, and the series may have further members that aren't given here. A pair of members is compared in the methods that have both. The methods disagree on it if two put it in opposite orders, each by more than any stated margin, and it's otherwise too close to tell if one is within that margin. Signs are counted likewise. A percentage is null where the mean size is within the margin. Agreement between methods doesn't show that they're right.", "quantities": [{"quantity": "the polar phase's static permittivity normal to the film", "methods_and_checks": ["DFT, for one domain at 0 K, from structures that the learned potential PET-MAD proposed. Each functional has its own relaxations. Against measurements, the static permittivity of stress-free cells in r²SCAN+rVV10 had errors of −31 to +145% (8 values) in HfO2 and its alloys and −11 to +27% (6 values) in ZrO2 and its alloys."], "members": [{"member": "(001)", "r²SCAN+rVV10": 27.3, "r²SCAN": 29.2, "PBEsol": 28.4, "LDA": 25.8}, {"member": "(111)", "r²SCAN+rVV10": 25.6, "r²SCAN": 27.1, "PBEsol": 27.2, "LDA": 25.2}, {"member": "(011)", "r²SCAN+rVV10": 27.1, "r²SCAN": 28.5, "PBEsol": 28.6, "LDA": 26.5}, {"member": "(101)", "r²SCAN+rVV10": 25.3, "r²SCAN": 29.0, "PBEsol": 26.8, "LDA": 24.2}], "agreement": {"margin": 0.3, "all methods": {"on_each_member's_sign": {"agree": 4, "disagree": 0}, "on_each_pair's_order": {"agree": 2, "disagree": 3, "too_close_to_tell": 1}}, "r²SCAN against r²SCAN+rVV10": {"on_each_member's_sign": {"agree": 4, "disagree": 0}, "on_each_pair's_order": {"agree": 2, "disagree": 1, "too_close_to_tell": 3}, "mean_difference": 2.12, "mean_absolute_difference_as_percent_of_the_mean_size": 8.1, "mean_absolute_difference_in_changes_between_members_as_percent_of_their_mean_size": 97.3}, "PBEsol against r²SCAN+rVV10": {"on_each_member's_sign": {"agree": 4, "disagree": 0}, "on_each_pair's_order": {"agree": 4, "disagree": 0, "too_close_to_tell": 2}, "mean_difference": 1.42, "mean_absolute_difference_as_percent_of_the_mean_size": 5.4, "mean_absolute_difference_in_changes_between_members_as_percent_of_their_mean_size": 20.0}, "LDA against r²SCAN+rVV10": {"on_each_member's_sign": {"agree": 4, "disagree": 0}, "on_each_pair's_order": {"agree": 4, "disagree": 0, "too_close_to_tell": 2}, "mean_difference": -0.9, "mean_absolute_difference_as_percent_of_the_mean_size": 3.4, "mean_absolute_difference_in_changes_between_members_as_percent_of_their_mean_size": 50.7}}}, {"quantity": "the polar phase's e33, in C/m²", "methods_and_checks": ["DFT, for one domain at 0 K, from structures that the learned potential PET-MAD proposed. Each functional has its own relaxations. Signs are for an axis along the polarisation, as counted from the fluorite structure. This quantity wasn't checked against measurements in HfO2 or ZrO2."], "members": [{"member": "(001)", "r²SCAN+rVV10": -2.53, "r²SCAN": -2.67, "PBEsol": -2.46, "LDA": -2.49}, {"member": "(111)", "r²SCAN+rVV10": -1.85, "r²SCAN": -2.17, "PBEsol": -1.8, "LDA": -1.65}, {"member": "(011)", "r²SCAN+rVV10": -2.13, "r²SCAN": -2.47, "PBEsol": -2.02, "LDA": -1.89}, {"member": "(101)", "r²SCAN+rVV10": -2.29, "r²SCAN": -3.5, "PBEsol": -2.31, "LDA": -1.86}], "agreement": {"margin": 0.015, "all methods": {"on_each_member's_sign": {"agree": 4, "disagree": 0}, "on_each_pair's_order": {"agree": 4, "disagree": 2}}, "r²SCAN against r²SCAN+rVV10": {"on_each_member's_sign": {"agree": 4, "disagree": 0}, "on_each_pair's_order": {"agree": 5, "disagree": 1}, "mean_difference": -0.503, "mean_absolute_difference_as_percent_of_the_mean_size": 22.8, "mean_absolute_difference_in_changes_between_members_as_percent_of_their_mean_size": 146.8}, "PBEsol against r²SCAN+rVV10": {"on_each_member's_sign": {"agree": 4, "disagree": 0}, "on_each_pair's_order": {"agree": 6, "disagree": 0}, "mean_difference": 0.0525, "mean_absolute_difference_as_percent_of_the_mean_size": 2.8, "mean_absolute_difference_in_changes_between_members_as_percent_of_their_mean_size": 18.6}, "LDA against r²SCAN+rVV10": {"on_each_member's_sign": {"agree": 4, "disagree": 0}, "on_each_pair's_order": {"agree": 5, "disagree": 1}, "mean_difference": 0.227, "mean_absolute_difference_as_percent_of_the_mean_size": 10.3, "mean_absolute_difference_in_changes_between_members_as_percent_of_their_mean_size": 55.0}}}, {"quantity": "the polar phase's d33 with its plane clamped, in pm/V", "methods_and_checks": ["DFT, for one domain at 0 K, from structures that the learned potential PET-MAD proposed. Each functional has its own relaxations. Signs are for an axis along the polarisation, as counted from the fluorite structure. This quantity wasn't checked against measurements in HfO2 or ZrO2."], "members": [{"member": "(001)", "note": "Its own record lists a doubt. The polar phase's softest strain has a modulus of 52 GPa in r²SCAN+rVV10, 32 GPa in r²SCAN, 48 GPa in PBEsol and 66 GPa in LDA, so the constants d that involve it are uncertain.", "r²SCAN+rVV10": -7.51, "r²SCAN": -8.03, "PBEsol": -7.59, "LDA": -7.46}, {"member": "(111)", "r²SCAN+rVV10": -0.36, "r²SCAN": -0.43, "PBEsol": 0.02, "LDA": 0.31}, {"member": "(011)", "r²SCAN+rVV10": -3.87, "r²SCAN": -4.22, "PBEsol": -3.77, "LDA": -3.38}, {"member": "(101)", "r²SCAN+rVV10": -2.18, "r²SCAN": -2.74, "PBEsol": -2.07, "LDA": -1.41}], "agreement": {"margin": 0.05, "all methods": {"on_each_member's_sign": {"agree": 3, "disagree": 1}, "on_each_pair's_order": {"agree": 6, "disagree": 0}}, "r²SCAN against r²SCAN+rVV10": {"on_each_member's_sign": {"agree": 4, "disagree": 0}, "on_each_pair's_order": {"agree": 6, "disagree": 0}, "mean_difference": -0.375, "mean_absolute_difference_as_percent_of_the_mean_size": 10.8, "mean_absolute_difference_in_changes_between_members_as_percent_of_their_mean_size": 7.1}, "PBEsol against r²SCAN+rVV10": {"on_each_member's_sign": {"agree": 3, "disagree": 0, "too_close_to_tell": 1}, "on_each_pair's_order": {"agree": 6, "disagree": 0}, "mean_difference": 0.128, "mean_absolute_difference_as_percent_of_the_mean_size": 4.8, "mean_absolute_difference_in_changes_between_members_as_percent_of_their_mean_size": 6.0}, "LDA against r²SCAN+rVV10": {"on_each_member's_sign": {"agree": 3, "disagree": 1}, "on_each_pair's_order": {"agree": 6, "disagree": 0}, "mean_difference": 0.495, "mean_absolute_difference_as_percent_of_the_mean_size": 14.2, "mean_absolute_difference_in_changes_between_members_as_percent_of_their_mean_size": 10.1}}}, {"quantity": "the monoclinic phase's static permittivity normal to the film, with its long axis (when stress-free) at about 45° to the film's normal, its twofold axis in the film's plane and the normal within its obtuse angle", "methods_and_checks": ["DFT, for one domain at 0 K, from structures that the learned potential PET-MAD proposed. Each functional has its own relaxations. Against measurements, the static permittivity of stress-free cells in r²SCAN+rVV10 had errors of −31 to +145% (8 values) in HfO2 and its alloys and −11 to +27% (6 values) in ZrO2 and its alloys."], "members": [{"member": "(011)", "r²SCAN+rVV10": 21.3, "r²SCAN": 21.6, "PBEsol": 22.0, "LDA": 20.8}, {"member": "(101)", "r²SCAN+rVV10": 20.2, "r²SCAN": 20.5, "PBEsol": 20.9, "LDA": 19.9}], "agreement": {"margin": 0.2, "all methods": {"on_each_member's_sign": {"agree": 2, "disagree": 0}, "on_each_pair's_order": {"agree": 1, "disagree": 0}}, "r²SCAN against r²SCAN+rVV10": {"on_each_member's_sign": {"agree": 2, "disagree": 0}, "on_each_pair's_order": {"agree": 1, "disagree": 0}, "mean_difference": 0.3, "mean_absolute_difference_as_percent_of_the_mean_size": 1.4, "mean_absolute_difference_in_changes_between_members_as_percent_of_their_mean_size": 0.0}, "PBEsol against r²SCAN+rVV10": {"on_each_member's_sign": {"agree": 2, "disagree": 0}, "on_each_pair's_order": {"agree": 1, "disagree": 0}, "mean_difference": 0.7, "mean_absolute_difference_as_percent_of_the_mean_size": 3.4, "mean_absolute_difference_in_changes_between_members_as_percent_of_their_mean_size": 0.0}, "LDA against r²SCAN+rVV10": {"on_each_member's_sign": {"agree": 2, "disagree": 0}, "on_each_pair's_order": {"agree": 1, "disagree": 0}, "mean_difference": -0.4, "mean_absolute_difference_as_percent_of_the_mean_size": 1.9, "mean_absolute_difference_in_changes_between_members_as_percent_of_their_mean_size": 18.2}}}]}